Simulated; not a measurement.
{"formula": "CdP2", "space_group": "I4_122", "property": "self-trapping of a carrier as a small polaron", "of": {"carrier": "hole"}, "method": {"name": "r²SCAN supercell at one k-point, searched from several distortions in PBEsol, with the carrier's self-interaction avoided by taking its energy from an orbital of the distorted, neutral cell and its forces from a run with a twentieth of it", "program": "VASP 6.6.1, with our DFT code for the permittivities", "known_error": "In 34 cases in oxides and halides, of which only three were free holes, it agreed with measurement on whether a carrier traps itself."}, "notes": ["A starting distortion around a single atom was calculated for P and Cd. The valence-band top is mixed with Cd's 4d levels, which r²SCAN puts too high. That favours a free hole, so a hole that would trap itself may have been missed."], "structure": {"cell": {"a": 7.75, "c": 4.481}, "sites": [["Cd", "4a", 0, 0, 0], ["P", "8f", 0.4234, 0.25, 0.125]], "relaxed_in": "r²SCAN", "starting_structure": "a calculated one from the Alexandria database"}, "values": {"trapping_energy_eV": 0.0}, "ground_state": {"method": "r²SCAN", "program": "our DFT code", "energy_above_hull_meV_per_atom": 20, "magnetic_order": "none"}, "notes_on_the_results": {"notes": ["The supercell has 48 atoms, and its images lie 11.0 Å apart. In that cell, at one mean-value k-point, away from Γ, VASP relaxed four starting distortions with PBEsol, in which none bound the hole, and then the likeliest of them with r²SCAN. In r²SCAN, at that k-point, the undistorted cell's highest filled orbital is 70% on P and 30% on Cd, counting only what lies within spheres about the atoms.", "No self-trapped hole was found. From the likeliest starting structure it spread too far to count as localised in both functionals, even when the forces that it exerts on the atoms were artificially increased. So the trapping energy is given as 0. A large polaron, wider than the cell, isn't ruled out.", "The remaining notes are on the crystal's structure and ground state.", "The crystal lies 20 meV per atom above another structure of this formula, one from the Materials Project in space group P4_12_12.", "At its size, the gap in r²SCAN is typically 20 to 40% too narrow, by our tests, and can be under half the real one."]}, "run_times": {"this_property": ["Our DFT code, r²SCAN single point (6 atoms, 81 k-points): 5 s on 4 vCPUs (AMD EPYC).", "Our DFT code, r²SCAN DFPT Γ-point phonons, permittivity and Born charges with their ground state (6 atoms, 108 k-points, 9×9×9 k-mesh for the density and further k-points of its own for the field's response): 92 s on 4 vCPUs (AMD EPYC)."]}}